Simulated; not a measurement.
{"formula": "Ca2LaNbO6", "space_group": "R3", "property": "Raman spectrum", "method": {"name": "harmonic modes at Γ, from force constants, Born charges and Raman tensors by perturbation theory in r²SCAN, with Placzek's formula for a powder's areas at 532 nm and 300 K, off resonance", "program": "The DFT code, with our own scripts for the modes, their symmetries and their areas", "known_error": "In our tests on 40 insulators, half of 110 measured Raman lines were met within 1.4%, and nine in ten within 7%; the line of largest area was the one that is measured strongest in 8 of 10 crystals (whose spectra we took from memory), and no efficiency was set against a measured one."}, "notes": ["Strongest means of largest area. Widths aren't calculated, and a narrow line may stand taller.", "Only a few kinds of bond are examined in naming a mode's motion, so it may also stretch others.", "Stability away from Γ wasn't calculated.", "The remaining notes are on the crystal's structure and ground state.", "The crystal lies 60 meV per atom above another structure of this formula, one built by analogy with a form of Ca₂NdNbO₆, in space group Pc.", "In a wide-gap oxide of Ti, V, Nb, Ta, Mo or W, the gap in r²SCAN is typically 0 to 15% below the measured edge of absorption, by our tests."], "caution": "Some of these results are doubtful; see the notes after them.", "values": {"lines_allowed_by_symmetry": 18, "strongest_line_cm-1": 723, "strongest_line_percent_of_area": 13, "strongest_line_efficiency_1e-9_per_cm_per_sr": 110, "total_efficiency_1e-9_per_cm_per_sr": 830, "lines": [{"frequency_cm-1": 132, "symmetry": "A", "area_percent_of_strongest": 43, "kinetic_energy_and_motion": "La 54%, O 23%"}, {"frequency_cm-1": 158, "symmetry": "E", "area_percent_of_strongest": 38, "kinetic_energy_and_motion": "La 55%, O 26%"}, {"frequency_cm-1": 201, "symmetry": "A", "area_percent_of_strongest": 38, "kinetic_energy_and_motion": "Ca 76%"}, {"frequency_cm-1": 218, "symmetry": "E", "area_percent_of_strongest": 37, "kinetic_energy_and_motion": "Ca 64%, O 23%"}, {"frequency_cm-1": 231, "symmetry": "E", "area_percent_of_strongest": 52, "kinetic_energy_and_motion": "O 54%, Ca 38%"}, {"frequency_cm-1": 231, "symmetry": "A", "area_percent_of_strongest": 20, "kinetic_energy_and_motion": "Ca 69%, O 30%"}, {"frequency_cm-1": 261, "symmetry": "E", "area_percent_of_strongest": 87, "kinetic_energy_and_motion": "O 69%, Ca 24%; bends NbO₆ groups"}, {"frequency_cm-1": 282, "symmetry": "A", "area_percent_of_strongest": 30, "kinetic_energy_and_motion": "O 89%; bends NbO₆ groups"}, {"frequency_cm-1": 292, "symmetry": "E", "area_percent_of_strongest": 22, "kinetic_energy_and_motion": "O 44%, Nb 27%, Ca 27%"}, {"frequency_cm-1": 332, "symmetry": "E", "area_percent_of_strongest": 52, "kinetic_energy_and_motion": "O 78%, Ca 19%"}, {"frequency_cm-1": 339, "symmetry": "A", "area_percent_of_strongest": 26, "kinetic_energy_and_motion": "Nb 45%, O 38%"}, {"frequency_cm-1": 345, "symmetry": "A", "area_percent_of_strongest": 17, "kinetic_energy_and_motion": "O 96%"}, {"frequency_cm-1": 402, "symmetry": "E", "area_percent_of_strongest": 43, "kinetic_energy_and_motion": "O 97%; bends NbO₆ groups"}, {"frequency_cm-1": 456, "symmetry": "A", "area_percent_of_strongest": 30, "kinetic_energy_and_motion": "O 97%"}, {"frequency_cm-1": 471, "symmetry": "E", "area_percent_of_strongest": 52, "kinetic_energy_and_motion": "O 96%; bends NbO₆ groups"}, {"frequency_cm-1": 500, "symmetry": "A", "area_percent_of_strongest": 47, "kinetic_energy_and_motion": "O 99%; bends NbO₆ groups"}, {"frequency_cm-1": 518, "symmetry": "E", "area_percent_of_strongest": 43, "kinetic_energy_and_motion": "O 90%; stretches Nb–O antisymmetrically"}, {"frequency_cm-1": 723, "symmetry": "A", "area_percent_of_strongest": 100, "kinetic_energy_and_motion": "O 100%; stretches Nb–O symmetrically"}], "optical_modes_by_where_symmetry_allows_them": {"Raman and infrared": "9A + 9E"}, "mean_electronic_permittivity": 4.15}, "structure": {"cell": {"a": 5.771, "c": 14.967}, "sites": [["Ca", "3a", 0, 0, 0], ["Ca", "3a", 0, 0, 0.4956], ["La", "3a", 0, 0, 0.2241], ["Nb", "3a", 0, 0, 0.71], ["O", "9b", 0.0163, 0.3926, 0.4383], ["O", "9b", 0.066, 0.6712, 0.2839]], "relaxed_in": "r²SCAN", "starting_structure": "a calculated one from the Alexandria database"}, "ground_state": {"method": "r²SCAN", "program": "dft", "energy_above_hull_meV_per_atom": 60, "magnetic_order": "none"}, "notes_on_the_results": {"notes": ["The line at 261 cm⁻¹ is 87% as strong as the strongest, so a small error could make them change places.", "In the vibration at 723 cm⁻¹, with the largest move of an atom taken as 0.1 Å, the first-order changes of length include +0.08 to +0.10 Å for Nb–O (1.95 to 2.09 Å long, and changing most at 1.95), −0.05 to 0.00 Å for Ca–O (2.27 to 2.44 Å long, and changing most at 2.38) and −0.08 to −0.07 Å for La–O (2.30 to 2.58 Å long).", "For the three strongest lines, the sites with at least 15% of the kinetic energy are: O1 (58%) and O2 (42%) in the A line at 723 cm⁻¹; O1 (41%), O2 (28%) and Ca1 (24%) in the E line at 261 cm⁻¹; O1 (29%), O2 (25%), Ca2 (19%) and Ca1 (19%) in the E line at 231 cm⁻¹. An element's sites are numbered in the structure's order.", "Polar modes are given at their transverse frequencies, with only the Raman area that is scattered within about 15 cm⁻¹ of those. Their longitudinal and oblique waves scatter at other frequencies, up to 728 cm⁻¹, and are left out of the lines, the total and the shares."]}, "run_times": {"this_property": ["r²SCAN DFPT Γ-point phonons, permittivity and Born charges with their ground state (10 atoms, 4×4×4 k-mesh, further k-points of its own for the field's response): 19 s on 16 vCPUs (AMD EPYC).", "r²SCAN DFPT Raman tensors and χ⁽²⁾ with their ground state (10 atoms, 3×3×3 k-mesh, further k-points of its own for the field's response): 31 s on 16 vCPUs (AMD EPYC).", "Together these used 13 vCPU-minutes."]}}